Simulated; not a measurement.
{"formula": "SiO2", "space_group": "I-42d", "property": "point defect", "of": {"defect": "interstitial H"}, "method": {"name": "r²SCAN supercell at one k-point, searched from several starting structures in PBEsol, corrected for its size, and set against HSE06's band edges", "program": "VASP 6.6.1, with our DFT code for the band edges and the permittivity, and pydefect 0.10.1 for the correction", "known_error": "Hydrogen's levels were 0.07 eV from measured ones on average in eight semiconductors, though in wide gaps it came out deep where a shallow state is also seen; formation energies were 0.5 eV off for Schottky and Frenkel pairs, nearly all in halides, and a like calculation of neutral oxygen vacancies was 0.8 eV off."}, "notes": ["Charges from +1 to −1 were calculated, in a supercell of 48 atoms whose images lie 9.9 Å apart. There, at one mean-value k-point, away from Γ, VASP relaxed ten defect structures with PBEsol, and then, with r²SCAN, the best at each charge that the defect held. A relaxation stops, often at its first step in the second functional, once it is predicted to gain under 4 meV more in the first or 8 meV in the second, and that gain is counted. One that runs out of steps may have up to 50 meV left. The size correction (after Kumagai and Oba) uses a static permittivity of 3.7 to 3.9 by axis.", "The remaining notes are on the crystal's structure and ground state.", "A real form can lie above another if it is made at high pressure or temperature. DFT can also misrank two forms, as r²SCAN puts rutile above anatase, and hcp Co above bcc.", "The gap in r²SCAN is typically 20 to 30% too narrow, by our tests."], "caution": "Some of these results are doubtful; see the notes after them.", "structure": {"cell": {"a": 4.951, "c": 7.315}, "sites": [["Si", "4a", 0, 0, 0], ["O", "8d", 0.0972, 0.25, 0.125]], "relaxed_in": "r²SCAN", "starting_structure": "a calculated one from the Materials Project"}, "values": {"host_band_gap_eV": 7.71, "stable_charges": [1, 0, -1], "transition_levels": [{"charges": "+1/0", "above_valence_band_eV": 4.87, "below_conduction_band_eV": 2.84}, {"charges": "0/-1", "above_valence_band_eV": 5.09, "below_conduction_band_eV": 2.62}], "formation_energy_with_fermi_level_at_valence_band_top_eV": {"+1": -1.82, "0": 3.05, "-1": 8.14}, "formation_energy_with_fermi_level_in_mid_gap_eV": 2.04, "growth_for_these_energies": {"favours_the_defect": "most", "chemical_potentials_from_elements_at_0_K_eV": {"H": -0.71}, "in_equilibrium_with": ["H₂ gas at 1000 K and 1 bar"]}, "unpaired_electrons": {"+1": 0, "0": 1, "-1": 0}, "capture_of_a_carrier": {"charge_before": 0, "captures": "hole", "zero_phonon_line_eV": 4.87, "relaxation_energy_eV": 4.83, "mean_phonon_energy_meV": null, "huang_rhys_factor": null, "classical_barrier_to_nonradiative_capture_eV": null, "emission_peak_if_radiative_eV": null, "emission_width_at_300_K_eV": null}}, "ground_state": {"method": "r²SCAN", "program": "our DFT code", "energy_above_hull_meV_per_atom": 6, "magnetic_order": "none"}, "notes_on_the_results": {"notes": ["Aligned by the mean electrostatic potential, HSE06's valence-band top lies 0.89 eV below r²SCAN's, and its conduction-band bottom 0.27 eV above r²SCAN's, whose gap is 6.55 eV with the supercell's settings. Unless it is said below, a deep level stays put while those edges move, so its depth changes by that edge's shift.", "At a charge of +1, it has 1 O at 1.00 Å. At a charge of 0, with one unpaired electron and 82% of the atoms' spin on one H, it has 6 O at 2.53 to 3.00 Å and 2 Si at 3.01 to 3.06 Å. At a charge of −1, it has 1 Si at 1.53 Å.", "At a charge of 0 the defect can capture a hole from the valence-band top, which frees 4.87 eV. The atoms then rearrange, by 3.8 amu^½ Å in mass-weighted distance, and give 4.83 eV to phonons, so the emission peaks at 0.04 eV. Of that relaxation, 0.36 eV is the correction for the cell's size, mostly for the ions' polarisation beyond it. The motion and its forces are only those within the cell. An atom moves by 1.5 Å or more, so that distance is too long if a like site lies nearer. By the forces that set off that motion, the phonons' mean energy is 20 meV, and so the Huang–Rhys factor is 242. That makes the band 0.73 eV wide at half its height in the cold, and 1.21 eV at 300 K. The two states' parabolas cross 0.00 eV up, which is the classical barrier to capture without light. Any error in HSE06's gap passes into these energies. One pair of parabolas doesn't describe so long a move, so the phonons' energy, the Huang–Rhys factor and the barrier can't be trusted. By these energies so much of what the capture frees goes to phonons that it would hardly give light, so its peak and width are only for information. The hole is taken from its band's edge, though by this method it first traps itself in this crystal, by 0.85 eV, which would lower the zero-phonon line by as much. In our tests in GaN, this method's emission peaks were 0.15 to 0.9 eV too low.", "At a charge of +1 at least one starting structure didn't settle, or rearranged the whole cell, and is left out.", "H₂ is taken as no richer than at 1000 K and 1 bar, and all else is at 0 K. Steam and hydrogen's other gaseous compounds are counted only as solids at 0 K, so in a crystal that hydrogen reduces easily the true formation energy is higher. With the Fermi level less than 1.82 eV above the valence-band top its energy is below zero, so it would form until it had pushed the Fermi level back.", "The charge 0 is stable by only 0.11 eV, which is within this method's error, so it may not be stable at all. Only the nearest neighbours are listed, so longer bonds may be left out. HSE06 often makes so wide a gap too narrow, by a few tenths of an eV or, in the widest, by over 2 eV, so levels may lie further from one edge or both than is given, and one just inside the true gap may be missed. The edges' error also passes into the formation energies of charged states, and of those with a shallow or localised carrier.", "The remaining notes are on the crystal's structure and ground state.", "The crystal lies 6 meV per atom above another structure of this formula, a measured one (COD 9005017) in space group P3_221."]}, "run_times": {"this_property": ["Our DFT code, r²SCAN single point (6 atoms, 5×5×5 k-mesh): 5 s on 4 vCPUs (AMD EPYC).", "Our DFT code, HSE06 single point (6 atoms, 75 k-points): 6 s on 16 vCPUs (AMD EPYC).", "Our DFT code, r²SCAN single point with band energies (6 atoms, 6×6×6 k-mesh, bands at 4 k-points): 5 s on 4 vCPUs (AMD EPYC).", "Our DFT code, r²SCAN DFPT Γ-point phonons, permittivity and Born charges with their ground state (6 atoms, 5×5×5 k-mesh, further k-points of its own for the field's response): 15 s on 4 vCPUs (AMD EPYC).", "pydefect, finite-size charge corrections, 12 runs: 1 to 3 s each on 4 vCPUs (AMD EPYC), summing to 26 s.", "Its runs, timed or not, include those on the perfect crystal, and any on an element, but not those behind its hull of competing phases."]}}